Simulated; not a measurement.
{"material": "LuRu3B2", "structure_type": "space group P6/mmm", "space_group": "P6/mmm (191)", "method": "Plane-wave PAW DFT, on a perfect, fully ordered crystal. r²SCAN, PBEsol and RPBE each relaxed it at 0 K within its space group, and searched its primitive cell for a lower electronic or magnetic state. Each keeps its own lattice. The main method is r²SCAN, whose lattice and moments any further method takes, with no such search. Spin–orbit coupling is left out unless it's named. The linearised Boltzmann equation was solved with harmonic phonons and their couplings from density-functional perturbation theory. It leaves out thermal expansion, anharmonicity, defects, and scattering by other electrons or by spins. A mean resistivity is that of the mean conductivity. A mean free path is the Fermi surface's ρλ over the resistivity, unless it's weighted by the current.", "lab_check": "This method missed its lab check. At room temperature the main method differed from the measured phonon-limited resistivities of 10 compounds by a factor of 1.6 on average (7 too low). Studies of one compound can differ by 70%. It differed from 16 less certain values, most of which include defects' resistance, by a factor of 1.9 on average (15 too low).", "conventional_cell_by_method": {"r²SCAN": {"a_A": 5.4421, "c_A": 3.0056}, "PBEsol": {"a_A": 5.4194, "c_A": 2.987}, "RPBE": {"a_A": 5.5047, "c_A": 3.0341}}, "primitive_cell_in_r²SCAN": {"vectors_A": [[5.4421, 0.0, 0.0], [-2.721, 4.713, 0.0], [0.0, 0.0, 3.0056]], "fractional_sites": [["Lu", 0.0, 0.0, 0.0], ["Ru", 0.5, 0.0, 0.5], ["Ru", 0.0, 0.5, 0.5], ["Ru", 0.5, 0.5, 0.5], ["B", 0.3333, 0.6667, 0.0], ["B", 0.6667, 0.3333, 0.0]]}, "doubts": ["Some of these results are doubtful; see the notes after them."], "no_result_at_295_K": {"r²SCAN": "Its harmonic phonons have imaginary modes, of up to 4.3i meV, beside which the resistivity has no converged value. With any such modes left out, the bulk's mean came to 38.8 µΩ cm at 295 K, which may be far off.", "PBEsol": "Its harmonic phonons have imaginary modes, of up to 1.9i meV, beside which the resistivity has no converged value. With any such modes left out, the bulk's mean came to 32.8 µΩ cm at 295 K, which may be far off.", "RPBE": "Its harmonic phonons have imaginary modes, of up to 3.1i meV, beside which the resistivity has no converged value. With any such modes left out, the bulk's mean came to 37 µΩ cm at 295 K, which may be far off.", "r²SCAN with spin–orbit coupling": "Its harmonic phonons have imaginary modes, of up to 4.4i meV, beside which the resistivity has no converged value. With any such modes left out, the bulk's mean came to 45.2 µΩ cm at 295 K, which may be far off."}, "no_result_at_373_K": {"r²SCAN": "Its harmonic phonons have imaginary modes, of up to 4.3i meV, beside which the resistivity has no converged value. With any such modes left out, the bulk's mean came to 50.7 µΩ cm at 373 K, which may be far off.", "PBEsol": "Its harmonic phonons have imaginary modes, of up to 1.8i meV, beside which the resistivity has no converged value. With any such modes left out, the bulk's mean came to 43.2 µΩ cm at 373 K, which may be far off.", "RPBE": "Its harmonic phonons have imaginary modes, of up to 3.1i meV, beside which the resistivity has no converged value. With any such modes left out, the bulk's mean came to 48.4 µΩ cm at 373 K, which may be far off.", "r²SCAN with spin–orbit coupling": "Its harmonic phonons have imaginary modes, of up to 4.4i meV, beside which the resistivity has no converged value. With any such modes left out, the bulk's mean came to 58.6 µΩ cm at 373 K, which may be far off."}, "no_result_at_673_K": {"r²SCAN": "Its harmonic phonons have imaginary modes, of up to 4.1i meV, beside which the resistivity has no converged value. With any such modes left out, the bulk's mean came to 97.1 µΩ cm at 673 K, which may be far off.", "PBEsol": "Its harmonic phonons have imaginary modes, of up to 1.6i meV, beside which the resistivity has no converged value. With any such modes left out, the bulk's mean came to 84.2 µΩ cm at 673 K, which may be far off.", "RPBE": "Its harmonic phonons have imaginary modes, of up to 2.9i meV, beside which the resistivity has no converged value. With any such modes left out, the bulk's mean came to 93.5 µΩ cm at 673 K, which may be far off.", "r²SCAN with spin–orbit coupling": "Its harmonic phonons have imaginary modes, of up to 4.2i meV, beside which the resistivity has no converged value. With any such modes left out, the bulk's mean came to 110 µΩ cm at 673 K, which may be far off."}, "notes_on_the_results": {"doubts": ["In r²SCAN, PBEsol, RPBE and r²SCAN with spin–orbit coupling the program warned that its phonons hadn't converged with their meshes.", "Its lattice has imaginary harmonic phonons at 295 K in r²SCAN, PBEsol, RPBE and r²SCAN with spin–orbit coupling, of up to 4.4i meV. Whether the real crystal keeps this structure wasn't calculated."]}, "run_times": ["r²SCAN relaxation of the crystal, with a search for lower electronic states, in the DFT code (6 atoms): 72 s on 32 vCPUs (AMD EPYC 9755).", "PBEsol relaxation of the crystal, with a search for lower electronic states, in the DFT code (6 atoms): 55 s on 32 vCPUs (Intel Xeon).", "RPBE relaxation of the crystal, with a search for lower electronic states, in the DFT code (6 atoms): 60 s on 32 vCPUs (Intel Xeon).", "r²SCAN phonons and phonon-limited resistivity, in the DFT code, 2 runs (6 atoms): 69 to 89 s each on one H100.", "PBEsol phonons and phonon-limited resistivity, in the DFT code, 2 runs (6 atoms): 804 to 1,248 s each on 32 vCPUs (Intel Xeon).", "RPBE phonons and phonon-limited resistivity, in the DFT code (6 atoms): 505 s on 32 vCPUs (AMD EPYC).", "r²SCAN with spin–orbit coupling phonons and phonon-limited resistivity, in the DFT code (6 atoms): 2,725 s on 32 vCPUs (AMD EPYC).", "RPBE phonons and phonon-limited resistivity, in the DFT code (6 atoms): 78 s on one H100.", "r²SCAN with spin–orbit coupling phonons and phonon-limited resistivity, in the DFT code (6 atoms): 197 s on one H100."]}